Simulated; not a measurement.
{"formula": "Tb", "space_group": "P6_3/mmc", "property": "the thermal expansion, the Grüneisen parameter, and the volume and bulk modulus when warm", "method": {"name": "quasi-harmonic phonons, starting from the crystal as relaxed in r²SCAN", "program": "The DFT code; the learned potential PET-OMat", "settings": {"functional": "r2SCAN", "axes": false}, "run_in": "r²SCAN", "in_general": "Phonons at a few wavevectors are calculated with the crystal pulled and pushed, after relaxing it in the chosen functional. Grüneisen's relation gives the expansion, at the volume of 0 K. Further anharmonicity and magnetic disorder are left out. For 50 simple crystals at 300 K, PBEsol and r²SCAN were typically 5–10% off measurement, and one time in ten a quarter off (Adachi, 2009; Corruccini and Gniewek, 1961; others). The DFT code gives the forces and stresses. Our own scripts take the compliance and the phonons by finite differences, and sum over the modes. Learned potentials, on structures that they relaxed, usually guide the choice of wavevectors and swelling.", "caveats": ["Our PAW files hold the 4f electrons of Tb in the core, as those of a trivalent ion, so its 4f moments and levels are left out unless a method treats that shell by name."]}, "values": {"mean_linear_thermal_expansion_at_300_K_by_r²SCAN_in_10⁻⁶/K": null, "mean_linear_thermal_expansion_from_300_to_1000_K_by_r²SCAN_in_10⁻⁶/K": null, "mean_Grüneisen_parameter_at_300_K_by_r²SCAN": null, "thermal_pressure_coefficient_at_300_K_by_r²SCAN_in_MPa/K": null, "Reuss_bulk_modulus_at_300_K_by_r²SCAN_in_GPa": null, "heat_capacity_at_constant_pressure_at_300_K_by_r²SCAN_in_J/(K·mol_of_atoms)": null, "volume_at_300_K_with_vibrations_by_r²SCAN_in_Å³_per_atom": null, "mean_linear_thermal_expansion_at_300_K_in_the_full_quasi-harmonic_approximation_by_r²SCAN_in_10⁻⁶/K": null, "share_of_the_positive_part_of_the_expansion_at_300_K_that_modes_with_a_negative_Grüneisen_parameter_cancel_by_r²SCAN_in_%": null}, "structure": {"cell": {"a": 3.625, "c": 5.783}, "sites": [["Tb", "2c", "1/3", "2/3", 0.25]], "relaxed_in": "r²SCAN", "starting_structure": "a measured one from the Crystallography Open Database"}, "notes_on_the_results": {"notes": ["Thermal expansion, quasi-harmonic to first order, in the DFT code with r²SCAN. The expansion isn't settled, since in at least one of its runs a moment ended 0.3 μB from its value in the relaxed crystal, because either the moments are delicate or that run settled in another magnetic state."]}, "run_times": {"this_calculation": ["The learned potential PET-OMat, relaxation, and quasi-harmonic phonons in supercells (2-atom unit cell): 14 s on 4 vCPUs (Intel Xeon).", "r²SCAN single point, 5 runs (2 atoms, 4,332 k-points, spin-polarised): 55 to 62 s each on 4 vCPUs (Intel Xeon), summing to 4.8 min.", "Together these used 20 vCPU-minutes."]}}